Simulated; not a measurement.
{"formula": "C22H24Cl2N2O4", "space_group": "P-1", "property": "relaxed structure and formation energy", "method": {"name": "r²SCAN+rVV10", "program": "dft", "known_error": "On molecular and organic crystals with hydrogen in our tests, none with a Hubbard U, it put 14 formation energies 0.1 eV per atom below their measured enthalpies, and made volumes 5% too small, on average. Its competing phases and elements may have used any of our builds. Put on one zero, their energies agreed within 0.13 meV per atom in nine of ten, but about one magnetic run in fifty ended in another state."}, "notes": ["The hull is built from a list of measured and predicted phases of these elements, in the same method. Most of those were relaxed by a learned potential and then loosely by DFT, which in a few left the potential's cell as it was.", "The formation energy leaves out zero-point energy, which matters with so much hydrogen, and in our tests those of compounds rich in N–H bonds lay 0.06 to 0.19 eV per atom below their measured enthalpies.", "The cohesive energy is relative to free atoms, and not to free molecules.", "An organic compound can lie far above the hull and still keep, since its bonds change only over high barriers.", "The groups are judged by their atoms' distances, and leave out bonds to metals.", "A label such as C1 counts that element's sites, in the structure's order.", "The formation energy is relative to graphite, H₂ molecules, O₂ molecules, N₂ molecules and Cl₂ molecules.", "Our list of phases has no other structure of this formula, so none was compared."], "caution": "Some of these results are doubtful; see the notes after them.", "structure": {"cell": {"a": 8.481, "b": 8.586, "c": 9.429, "alpha": 119.41, "beta": 116.13, "gamma": 88.46}, "sites": [["C", "2i", 0.0018, 0.0821, 0.1748], ["C", "2i", 0.1104, 0.6459, 0.2733], ["C", "2i", 0.1173, 0.0919, 0.9739], ["C", "2i", 0.1261, 0.1744, 0.1649], ["C", "2i", 0.2752, 0.684, 0.2647], ["C", "2i", 0.3231, 0.833, 0.2601], ["C", "2i", 0.3655, 0.5639, 0.7584], ["C", "2i", 0.4232, 0.2767, 0.7688], ["C", "2i", 0.4743, 0.8543, 0.2415], ["C", "2i", 0.47, 0.4222, 0.7578], ["C", "2i", 0.4789, -0.0117, 0.771], ["H", "2i", 0.0409, 0.7565, 0.2851], ["H", "2i", 0.0176, 0.5162, 0.1466], ["H", "2i", 0.1447, 0.6295, 0.3903], ["H", "2i", 0.2406, 0.9323, 0.2696], ["H", "2i", 0.2889, 0.5337, 0.6157], ["H", "2i", 0.27, 0.5615, 0.806], ["H", "2i", 0.3397, 0.4493, 0.258], ["H", "2i", 0.3063, 0.2644, 0.785], ["H", "2i", 0.3404, 0.9665, 0.7445], ["H", "2i", 0.431, 0.9823, 0.0881], ["H", "2i", 0.4577, 0.7001, 0.848], ["H", "2i", 0.5013, 0.8625, 0.6761], ["O", "2i", 0.2155, 0.1851, 0.963], ["O", "2i", 0.2467, 0.3182, 0.2997], ["N", "2i", 0.3815, 0.5635, 0.2579], ["Cl", "2i", 0.0119, 0.1715, 0.3898]], "relaxed_in": "r²SCAN+rVV10", "before_relaxation": {"source": "a measured one from the Crystallography Open Database", "space_group": "P-1", "cell": {"a": 8.49, "b": 9.021, "c": 9.324, "alpha": 115.46, "beta": 112.03, "gamma": 94.8}, "sites": [["C", "2i", 0.0084, 0.0491, 0.1707], ["C", "2i", 0.091, 0.6109, 0.2693], ["C", "2i", 0.1118, 0.1101, 0.977], ["C", "2i", 0.1232, 0.1588, 0.1616], ["C", "2i", 0.2606, 0.6618, 0.2629], ["C", "2i", 0.3101, 0.8045, 0.2526], ["C", "2i", 0.3746, 0.533, 0.7393], ["C", "2i", 0.4314, 0.2695, 0.7595], ["C", "2i", 0.4653, 0.8407, 0.2407], ["C", "2i", 0.4803, 0.4105, 0.7456], ["C", "2i", 0.4829, 0.004, 0.7743], ["H", "2i", 0.0221, 0.6875, 0.2559], ["H", "2i", 0.024, 0.4956, 0.1742], ["H", "2i", 0.1186, 0.6172, 0.3818], ["H", "2i", 0.2389, 0.8775, 0.2537], ["H", "2i", 0.2965, 0.4971, 0.6172], ["H", "2i", 0.3058, 0.5352, 0.8013], ["H", "2i", 0.326, 0.462, 0.26], ["H", "2i", 0.3277, 0.2485, 0.7691], ["H", "2i", 0.3607, 0.9813, 0.7509], ["H", "2i", 0.4433, 0.9741, 0.1075], ["H", "2i", 0.4533, 0.6457, 0.7953], ["H", "2i", 0.4982, 0.9063, 0.6889], ["O", "2i", 0.207, 0.2135, 0.9692], ["O", "2i", 0.2389, 0.2957, 0.2924], ["N", "2i", 0.3669, 0.5605, 0.2643], ["Cl", "2i", 0.0215, 0.0994, 0.3778]]}}, "values": {"formation_energy_eV_per_atom": -0.227, "energy_above_hull_meV_per_atom": 215, "cohesive_energy_eV_per_atom": 4.84, "band_gap_eV": 1.84, "gap_is_direct": true, "least_direct_gap_eV": 1.84, "density_g_per_cm3": 1.44, "volume_Å3_per_atom": 9.65, "magnetic_order": "none", "covalent_groups_of_non_metals_per_formula_unit": {"C6Cl2O4": 1, "C8H12N": 2}, "dimensions_of_bonding": 0, "is_polar": false, "nearest_neighbours_Å": {"H–N": 1.05, "C–H": 1.08, "C–O": 1.24, "C–N": 1.35, "C–C": 1.38, "C–Cl": 1.74}, "neighbours": {"C1": "2 C at 1.40 and 1.41 Å (124° apart) and 1 Cl at 1.74 Å", "C2, C7 and C11": "3 H at 1.09 to 1.10 Å and 1 C at 1.49 Å", "C3 and C4": "1 O at 1.24 to 1.25 Å and 2 C at 1.40 to 1.54 Å", "C5 and C10": "1 N at 1.35 Å and 2 C at 1.38 to 1.49 Å", "C6 and C8": "1 H at 1.08 Å and 2 C at 1.38 to 1.40 Å (C–C–C 120°)", "C9": "3 C (1 at 1.39, 1 at 1.40 and 1 at 1.49 Å)", "H1, H2, H3, H4, H5, H6, H8, H9, H10, H11 and H12": "1 C at 1.08 to 1.10 Å", "H7": "1 N at 1.05 Å, facing 1 O at 1.67 Å (N–H···O 161°)", "O1 and O2": "1 C at 1.24 to 1.25 Å", "N": "1 H at 1.05 Å and 2 C at 1.35 Å (C–N–C 124°)", "Cl": "1 C at 1.74 Å"}, "lowest_mixture_of_other_formulas": [{"formula": "C", "share_of_atoms": 0.37}, {"formula": "H2O", "space_group": "R-3", "share_of_atoms": 0.222, "formation_energy_eV_per_atom": -1.067, "structure_is_from": "the Materials Project"}, {"formula": "NH4Cl", "space_group": "P-43m", "share_of_atoms": 0.222, "formation_energy_eV_per_atom": -0.706, "structure_is_from": "the Materials Project"}, {"formula": "CH4", "space_group": "I-43m", "share_of_atoms": 0.185, "formation_energy_eV_per_atom": -0.258, "structure_is_from": "the Materials Project"}], "energy_above_that_mixture_meV_per_atom": 215}, "measured": ["Measured at 296 K: a = 8.490 Å, b = 9.021 Å, c = 9.324 Å, α = 115.46°, β = 112.03° and γ = 94.80° (Acta Crystallographica E, 2004; COD 2204524). The relaxed volume is 8.8% smaller. In the measured cell, the relaxed fractional coordinates put the farthest atom 0.63 Å from its measured place."], "notes_on_the_results": {"notes": ["DFT reaches this structure both by itself and after a learned potential has taken the relaxation's first steps. No distortion of lower symmetry was looked for, except any that an order of spins or orbitals brings, so the crystal may be unstable against one.", "The crystal's relaxation moved far from the starting structure.", "Its volume ends 9% smaller than in the measured structure from which it began. The calculation leaves out thermal and zero-point expansion.", "The strongest bonds, judged by their lengths, form separate C₈H₁₂N and C₆O₄Cl₂ groups, and the shortest contact between those is H–O at 1.67 Å. Between atoms other than H it is O–N at 2.69 Å.", "No moments survive from a start with parallel spins.", "The band gap is direct, at the zone-boundary point k = (0, 0, 0.5). Here k is in the reciprocal axes of the conventional cell.", "In our tests on crystals of molecules, so narrow a gap in r²SCAN+rVV10 was typically 25 to 40% narrower than HSE06's, which may itself be too narrow."]}, "run_times": {"relaxation_and_ground_state": ["The learned potential PET-MAD, first guess at the structure, which DFT may not use (54 atoms): 23 s on 4 vCPUs (Intel Xeon).", "r²SCAN+rVV10 single point, 2 runs (54 atoms, 3×3×3 k-mesh, spin-polarised): 17 s each on 16 vCPUs (AMD EPYC).", "r²SCAN+rVV10 relaxation, 5 runs (54 atoms): from 7 s (18 k-points, 2 steps) to 49 s (3×3×3 k-mesh, 17 steps) on 16 vCPUs (AMD EPYC), summing to 2.1 min.", "r²SCAN+rVV10 single point with band energies, 2 runs (54 atoms, 3×3×3 k-mesh): 14 s (bands at 38 k-points) and 19 s (bands at 106 k-points) on 16 vCPUs (AMD EPYC).", "Together these used 52 vCPU-minutes."]}}